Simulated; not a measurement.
{"material": "amorphous SiO₂/largely crystalline HfO₂ with an oxide layer of 75% Ac and 25% Gd", "family": "dipole layers between amorphous silica and largely crystalline hafnia", "design": {"dopant": "Gd", "codopant": "Ac", "share": 75}, "added_cations_1e14_per_cm2": {"Ac": 5.44, "Gd": 1.81}, "method": "Learned potentials made this structure. NEP89 quenched the two films, and PET-MAD relaxed them, and then, with every mass set to 25 u, melted the middle of the stack at 5000 K, held it at 3200 K for 4.5 ps, cooled it to 1400 K in 9 ps and then to 100 K, and relaxed it. r²SCAN in VASP at 420 eV (PAW, Γ point, dipole correction) then relaxed it for up to 12 steps, towards 0.12 eV/Å. Atoms tagged 0 stayed where the potentials put them, and those tagged 2 moved as one body. A threshold shift is the vacuum step of a blank, which is the same stack with a layer of HfO₂, less this stack's. The learned potential is poor for open 4f shells, so it melted Y in place of Gd, and only the DFT relaxation tells the two apart. There Gd is trivalent, with its 4f electrons held in the core, so their levels are left out of the gap. Our DFT code has no PAW file of Eu, Gd or Yb with 4f in the core, so VASP calculated these cells. The undoped ones are our DFT code's.", "check_against_measurements": "This method missed its check: for six elements, differences between mean shifts were 0.32 V off, where 0.25 was allowed and predicting no change gives 0.44. That supports a large change's direction, and not its size. The other quantities are unchecked. No measured shift was compared for Ac. Measured with Gd alone, in other stacks: about −0.35 V from a cap of unknown dose, though +0.11 V without the gate's silicon overlayer (Caraveo-Frescas et al., Applied Physics Letters, 2012).", "limits": "There is no silicon channel, gate metal or fixed charge, and the layer was put at the interface by hand. The potentials have no explicit long-range electrostatics. PET-MAD's energies favour large dipoles more than r²SCAN's do, so it probably exaggerates differences between layers. The slab's free faces can set its gap. The melt's height is fixed by an assumed volume for each oxide, which the added thickness mostly repeats.", "note": "This is one small glass. Its step scatters from glass to glass by 0.6 to 1.2 V, depending on the layer, so only the mean of many is a prediction. A state's shares are of its weight inside VASP's PAW spheres, and another division would give other shares.", "zero_of_the_shifts": "The blank only adds HfO₂ to HfO₂, which should shift nothing, yet its vacuum step lies 0.26 ± 0.05 V from that of the stack with no layer, for an unknown cause. So the zero of these shifts is unsure by about that much, and those from the blank were mostly more negative than the measured ones.", "threshold_shift_of_all_cells_V": {"mean": -0.62, "standard_error": 0.065, "cells": 128, "mean_from_the_stack_with_no_layer": -0.355}, "r2SCAN": {"vacuum_step_hafnia_less_silica_eV": -1.824, "slab_gap_eV": 3.403, "highest_filled_state_shares": {"O": 0.95, "Si": 0.0, "Hf": 0.01, "Ac": 0.02, "Gd": 0.03}, "lowest_empty_state_shares": {"O": 0.24, "Si": 0.0, "Hf": 0.76, "Ac": 0.0, "Gd": 0.0}, "threshold_shift_V": 0.873, "largest_force_left_eV_per_angstrom": 0.102, "dopants": {"Ac": {"effective_coordination_number": 6.14, "oxygen_bond_angstrom": 2.555, "share_of_its_oxygens_on_Si": 0.33, "share_of_its_oxygens_on_Hf": 0.74}, "Gd": {"effective_coordination_number": 5.68, "oxygen_bond_angstrom": 2.312, "share_of_its_oxygens_on_Si": 0.31, "share_of_its_oxygens_on_Hf": 0.62}}, "Si_O_Si_bridges": 41, "oxygens_on_one_Si": 14, "O_O_bonds": 0}, "structure_from_the_learned_potentials": {"cell_angstrom": [10.5, 10.5, 30.0], "elements": "O O O O Si O O Si O O O Si O O Si O O Si O O O O O O O O O O Si O Si O Si O O Si O Si O O O O Si O Si O O Si O O Si Si Si O O Si O O O O O Si Si O Si Si O Si Si Si O O O O O O O O O O Hf Hf Hf Hf Hf O Hf O O Hf Hf O O O O O O O O Hf O O O Hf Hf O Hf O O Hf Hf O Hf O O Hf O O O O O O Hf O O Hf Hf Hf O O Hf Hf Hf O Hf O O O O O O O O O Ac O O Ac Gd Ac O Ac Ac O O O Ac O O O O O O Gd", "tags": "01000010101100001000110010110110011101110110101010101000111111100011011021212121222121112212122222112212122111122221211112211211211122221111122111111111111111111111", "positions_angstrom": [[1.927, 1.31, 7.835], [7.108, 0.934, 11.367], [3.949, 4.829, 6.064], [0.362, 1.265, 5.714], [1.901, 1.433, 6.202], [4.692, 8.739, 5.58], [0.114, 8.655, 14.309], [2.369, 4.428, 6.194], [10.096, 5.689, 16.002], [0.579, 6.617, 7.638], [9.531, 2.456, 13.721], [8.774, 5.671, 15.121], [9.398, 4.539, 7.415], [5.057, 4.369, 8.265], [8.849, 8.543, 6.26], [2.846, 0.21, 5.688], [7.778, 9.522, 13.039], [0.757, 1.27, 8.952], [10.086, 7.746, 5.539], [2.122, 8.178, 6.059], [4.663, 0.901, 12.31], [6.108, 7.2, 11.988], [7.41, 8.107, 5.627], [7.438, 3.297, 8.64], [3.645, 5.56, 12.737], [5.612, 6.641, 6.874], [5.112, 7.804, 9.642], [1.382, 8.922, 11.985], [5.364, 5.053, 6.834], [9.384, 3.658, 11.477], [2.102, 5.125, 12.922], [6.166, 9.104, 7.698], [8.04, 3.655, 7.163], [1.528, 4.146, 11.77], [0.136, 5.076, 9.74], [8.64, 8.15, 9.426], [9.86, 1.13, 8.147], [10.328, 1.842, 14.98], [2.071, 4.31, 14.334], [0.719, 2.518, 9.945], [2.357, 2.89, 5.641], [7.809, 9.328, 10.204], [6.199, 6.83, 10.416], [6.804, 4.389, 6.353], [0.306, 3.836, 10.764], [1.598, 4.3, 7.65], [9.703, 10.441, 11.602], [5.981, 8.136, 6.39], [5.422, 2.598, 10.273], [1.528, 5.65, 5.439], [5.528, 1.11, 10.952], [9.491, 1.085, 6.56], [6.057, 3.824, 9.426], [8.904, 10.156, 6.108], [3.611, 9.394, 7.886], [0.962, 7.053, 6.121], [1.165, 6.475, 13.048], [10.094, 8.223, 10.169], [7.69, 6.874, 9.736], [1.081, 10.431, 9.821], [6.028, 5.146, 10.464], [8.097, 10.185, 11.565], [1.318, 8.063, 13.377], [8.875, 8.168, 7.834], [4.966, 9.235, 8.777], [0.256, 5.11, 8.153], [7.399, 5.066, 15.753], [8.694, 3.624, 12.941], [3.306, 9.262, 6.287], [0.333, 9.49, 10.886], [5.105, 10.468, 9.833], [8.444, 2.309, 6.34], [2.531, 6.567, 24.498], [2.421, 10.483, 20.933], [2.527, 1.318, 24.501], [7.113, 3.534, 12.884], [6.029, 9.007, 24.557], [8.224, 6.519, 18.226], [4.276, 1.357, 22.547], [5.201, 5.553, 17.325], [9.53, 5.196, 23.027], [4.279, 2.61, 24.131], [0.78, 7.859, 24.129], [8.67, 9.221, 14.863], [7.778, 7.86, 24.129], [7.784, 8.567, 20.004], [1.656, 7.639, 20.794], [8.019, 0.559, 18.432], [7.778, 1.36, 22.546], [0.779, 2.609, 24.13], [0.668, 4.266, 20.177], [2.53, 9.007, 24.561], [4.213, 0.098, 18.724], [0.781, 4.081, 22.741], [0.775, 1.358, 22.545], [2.53, 3.758, 24.559], [9.528, 6.564, 24.499], [7.776, 6.609, 22.544], [4.059, 10.451, 15.298], [10.354, 6.758, 17.643], [6.027, 6.566, 24.499], [9.529, 3.755, 24.552], [9.453, 0.501, 15.512], [2.532, 10.446, 23.032], [4.043, 1.291, 20.335], [6.029, 1.317, 24.501], [6.029, 5.196, 23.028], [4.936, 4.15, 14.808], [3.328, 8.008, 19.896], [9.216, 9.544, 19.055], [8.498, 2.013, 17.153], [7.779, 9.332, 22.741], [6.029, 10.446, 23.031], [9.53, 9.004, 24.552], [6.03, 3.758, 24.556], [0.786, 1.105, 20.294], [4.277, 6.607, 22.542], [7.444, 3.401, 18.071], [5.684, 0.035, 20.85], [9.482, 5.257, 20.868], [6.809, 9.272, 15.623], [4.279, 4.08, 22.742], [4.279, 7.858, 24.129], [5.612, 8.519, 17.736], [6.947, 1.904, 15.98], [7.78, 2.61, 24.13], [6.559, 7.135, 16.558], [5.915, 3.699, 16.514], [4.279, 9.33, 22.742], [6.501, 4.917, 20.861], [7.753, 6.566, 20.22], [5.174, 8.874, 19.661], [9.531, 10.445, 23.029], [0.783, 9.332, 22.742], [2.53, 5.195, 23.029], [7.779, 4.082, 22.74], [9.614, 8.723, 17.137], [5.328, 7.004, 14.969], [9.995, 2.658, 19.884], [9.688, 10.478, 20.874], [2.208, 2.673, 20.209], [9.529, 1.313, 24.502], [0.778, 6.606, 22.544], [5.8, 7.027, 19.983], [4.418, 5.144, 19.696], [1.655, 7.468, 16.976], [4.437, 2.399, 16.718], [3.559, 2.184, 14.307], [5.798, 5.246, 13.095], [1.519, 9.769, 16.417], [0.162, 7.869, 19.589], [5.059, 9.028, 13.55], [3.153, 6.058, 15.667], [1.326, 1.3, 14.777], [9.033, 5.081, 13.647], [2.697, 8.233, 14.227], [7.493, 2.664, 20.414], [2.212, 5.615, 20.869], [0.815, 5.196, 18.523], [5.127, 2.813, 19.828], [8.215, 7.23, 15.11], [0.542, 0.179, 18.554], [10.137, 2.765, 16.295], [5.477, 0.284, 16.856]]}, "structure_after_r2SCAN": {"cell_angstrom": [10.5, 10.5, 30.0], "elements": "O O O O Si O O Si O O O Si O O Si O O Si O O O O O O O O O O Si O Si O Si O O Si O Si O O O O Si O Si O O Si O O Si Si Si O O Si O O O O O Si Si O Si Si O Si Si Si O O O O O O O O O O Hf Hf Hf Hf Hf O Hf O O Hf Hf O O O O O O O O Hf O O O Hf Hf O Hf O O Hf Hf O Hf O O Hf O O O O O O Hf O O Hf Hf Hf O O Hf Hf Hf O Hf O O O O O O O O O Ac O O Ac Gd Ac O Ac Ac O O O Ac O O O O O O Gd", "tags": "01000010101100001000110010110110011101110110101010101000111111100011011021212121222121112212122222112212122111122221211112211211211122221111122111111111111111111111", "positions_angstrom": [[1.927, 1.31, 7.835], [7.135, 0.965, 11.278], [3.949, 4.829, 6.064], [0.362, 1.265, 5.714], [1.901, 1.433, 6.202], [4.692, 8.739, 5.58], [0.034, 8.651, 14.215], [2.369, 4.428, 6.194], [9.934, 5.684, 15.779], [0.579, 6.617, 7.638], [9.414, 2.388, 13.537], [8.626, 5.65, 14.875], [9.398, 4.539, 7.415], [5.057, 4.369, 8.265], [8.849, 8.543, 6.26], [2.846, 0.21, 5.688], [7.75, 9.549, 12.985], [0.757, 1.27, 8.952], [10.086, 7.746, 5.539], [2.122, 8.178, 6.059], [4.668, 0.881, 12.245], [6.069, 7.219, 11.942], [7.41, 8.107, 5.627], [7.438, 3.297, 8.64], [3.535, 5.448, 12.602], [5.612, 6.641, 6.874], [5.091, 7.786, 9.598], [1.379, 8.909, 11.942], [5.364, 5.053, 6.834], [9.193, 3.562, 11.286], [1.988, 5.081, 12.867], [6.166, 9.104, 7.698], [8.04, 3.655, 7.163], [1.316, 4.081, 11.802], [0.096, 5.076, 9.731], [8.633, 8.141, 9.423], [9.86, 1.13, 8.147], [10.22, 1.816, 14.811], [1.964, 4.286, 14.288], [0.708, 2.521, 9.918], [2.357, 2.89, 5.641], [7.801, 9.32, 10.183], [6.184, 6.825, 10.385], [6.804, 4.389, 6.353], [0.17, 3.802, 10.722], [1.598, 4.3, 7.65], [9.705, 10.448, 11.546], [5.981, 8.136, 6.39], [5.394, 2.593, 10.226], [1.528, 5.65, 5.439], [5.548, 1.121, 10.91], [9.491, 1.085, 6.56], [6.057, 3.822, 9.422], [8.904, 10.156, 6.108], [3.611, 9.394, 7.886], [0.962, 7.053, 6.121], [1.097, 6.46, 13.004], [10.089, 8.207, 10.153], [7.678, 6.866, 9.71], [1.091, 10.418, 9.792], [6.029, 5.147, 10.437], [8.098, 10.203, 11.531], [1.26, 8.045, 13.326], [8.875, 8.168, 7.834], [4.966, 9.235, 8.777], [0.256, 5.11, 8.153], [7.244, 5.044, 15.497], [8.531, 3.528, 12.77], [3.306, 9.262, 6.287], [0.332, 9.482, 10.854], [5.117, 10.472, 9.803], [8.444, 2.309, 6.34], [2.258, 6.515, 24.228], [2.165, 10.437, 20.694], [2.254, 1.266, 24.231], [6.951, 3.429, 12.771], [5.756, 8.955, 24.287], [7.967, 6.481, 17.975], [4.003, 1.305, 22.277], [5.115, 5.535, 17.193], [9.257, 5.144, 22.757], [4.006, 2.559, 23.861], [0.507, 7.807, 23.859], [8.622, 9.178, 14.835], [7.505, 7.808, 23.859], [7.736, 8.461, 19.835], [1.376, 7.55, 20.54], [7.782, 0.505, 18.169], [7.505, 1.308, 22.276], [0.506, 2.557, 23.86], [0.407, 4.189, 19.903], [2.257, 8.956, 24.291], [3.881, 0.042, 18.469], [0.508, 4.029, 22.471], [0.502, 1.307, 22.275], [2.256, 3.707, 24.289], [9.255, 6.512, 24.229], [7.503, 6.558, 22.274], [3.952, 10.466, 15.203], [10.197, 6.742, 17.397], [5.754, 6.514, 24.229], [9.256, 3.703, 24.282], [9.342, 0.508, 15.41], [2.258, 10.394, 22.762], [3.775, 1.26, 20.065], [5.756, 1.266, 24.231], [5.756, 5.144, 22.758], [4.782, 4.148, 14.732], [3.022, 7.894, 19.611], [9.001, 9.514, 18.787], [8.437, 2.002, 16.976], [7.506, 9.281, 22.471], [5.756, 10.394, 22.761], [9.257, 8.952, 24.282], [5.757, 3.706, 24.286], [0.535, 1.045, 20.03], [4.004, 6.556, 22.272], [7.368, 3.4, 17.874], [5.389, -0.046, 20.591], [9.222, 5.162, 20.624], [6.72, 9.218, 15.512], [4.006, 4.029, 22.472], [4.006, 7.806, 23.859], [5.44, 8.493, 17.571], [6.899, 1.942, 15.794], [7.506, 2.559, 23.86], [6.465, 7.123, 16.397], [5.845, 3.686, 16.371], [4.006, 9.279, 22.472], [6.214, 4.89, 20.644], [7.496, 6.524, 19.958], [4.805, 8.828, 19.412], [9.258, 10.394, 22.759], [0.51, 9.28, 22.472], [2.256, 5.144, 22.759], [7.506, 4.03, 22.47], [9.331, 8.651, 16.904], [5.229, 6.968, 14.83], [9.769, 2.583, 19.512], [9.432, 10.467, 20.628], [1.949, 2.613, 19.982], [9.256, 1.262, 24.232], [0.505, 6.555, 22.274], [5.575, 7.07, 19.827], [4.161, 5.127, 19.477], [1.466, 7.449, 16.844], [4.401, 2.383, 16.634], [3.465, 2.194, 14.146], [5.727, 5.244, 13.069], [1.61, 9.782, 16.22], [-0.073, 7.805, 19.341], [5.066, 9.038, 13.466], [3.068, 6.023, 15.569], [1.214, 1.26, 14.603], [8.882, 5.013, 13.42], [2.62, 8.225, 14.199], [7.273, 2.649, 20.169], [1.929, 5.533, 20.637], [0.587, 5.144, 18.292], [4.892, 2.751, 19.593], [8.073, 7.199, 14.845], [0.307, 0.105, 18.321], [10.029, 2.796, 16.09], [5.442, 0.309, 16.741]]}, "run_times": ["melt and quench of 2 cells with the learned potential PET-MAD, 64 runs (164 atoms): 2,941 to 5,178 s each on 4 vCPUs (AMD EPYC, Intel Xeon).", "r²SCAN relaxation in VASP, 128 runs (164 atoms): 1,108 to 4,688 s each on 16 vCPUs (AMD EPYC, Intel Xeon).", "HSE06 single point in VASP, 4 runs (164 atoms): 1,620 to 2,258 s each on 16 vCPUs (AMD EPYC, Intel Xeon)."]}